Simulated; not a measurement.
{"formula": "AgS2O6Cl2", "space_group": "P-1", "property": "effective masses", "method": {"name": "r²SCAN+rVV10 without spin–orbit coupling or phonons, as the bare bands' conductivity masses, averaged over each edge's carriers at 300 K", "program": "The DFT code and BoltzTraP2 26.3.1"}, "notes": ["A carrier's mass is the harmonic mean over directions.", "The distance to the next band is the least at one k-point, among the states within 0.1 eV of the edge.", "The moments are held in their order, which a real crystal may have lost at 300 K. Another order, even of nearly the same energy, can halve or double a heavy mass.", "Values are capped at 50 mₑ. A heavier mass is only rough, and the interpolation's noise can make it far too light.", "The remaining notes are on the crystal's structure and ground state.", "Without a U, the gap in r²SCAN+rVV10 of a compound with moments on an open d shell can be several times too narrow.", "r²SCAN+rVV10 can choose the wrong magnetic order, or give one to a crystal that really has none."], "caution": "Some of these results are doubtful; see the notes after them.", "values": {"electron_mass_mₑ": 9.0, "electron_masses_by_direction_mₑ": {"along a": 3.2, "at 7° from the normal to the ab plane": "over 50", "at 10° from the normal to the ac plane": "over 50"}, "electron_mass_within_layers_mₑ": 6.3, "electron_density_of_states_mass_mₑ": 13, "effective_density_of_conduction_states_at_300_K_per_cm3": 1.2e+21, "distance_to_the_next_conduction_band_of_its_spin_eV": 3.56, "hole_mass_mₑ": 5.5, "hole_masses_by_direction_mₑ": {"at 5° from the normal to the ac plane": 2.8, "at 5° from a": 6.2, "at 4° from the normal to the ab plane": 30}, "hole_mass_within_layers_mₑ": 3.9, "hole_density_of_states_mass_mₑ": 5.8, "effective_density_of_valence_states_at_300_K_per_cm3": 3.5e+20, "distance_to_the_next_valence_band_of_its_spin_eV": 0.01}, "structure": {"cell": {"a": 4.864, "b": 5.03, "c": 9.782, "alpha": 86.13, "beta": 88.81, "gamma": 61.24}, "sites": [["Ag", "1a", 0, 0, 0], ["S", "2i", 0.3501, 0.3209, 0.8209], ["Cl", "2i", 0.3441, 0.2947, 0.615], ["O", "2i", 0.0566, 0.3287, 0.8662], ["O", "2i", 0.3616, 0.595, 0.8427], ["O", "2i", 0.3729, 0.9628, 0.1321]], "relaxed_in": "r²SCAN+rVV10", "starting_structure": "a calculated one from the Alexandria database"}, "ground_state": {"method": "r²SCAN+rVV10", "program": "dft", "energy_above_hull_meV_per_atom": 38, "magnetic_order": "antiferromagnetic"}, "notes_on_the_results": {"notes": ["Electrons: 3.23 mₑ along a, 68 at 7° from the normal to the ab plane and 130 at 10° from the normal to the ac plane, with a harmonic mean of 9.04. Within the layers the mass runs from 3.23 mₑ along a to 130 at 4° from the normal to the ac plane, with a harmonic mean of 6.30, or 6.07 with the heavier counted as 50. Their density-of-states mass, with all bands and valleys, is 12.8 mₑ. At the edge's own wavevector, the next band of its spin lies 4.00 eV higher. Among the states within 0.1 eV of the edge, that vertical distance falls to about 3.56 eV.", "The gap of these bands, 0.80 eV, is well under HSE06's, 2.12, so their edges may be other states than the real ones, or have other shapes.", "The magnetic cell is twice as large as the crystal's primitive cell. That folds the bands, so the next band can be the same one, brought from another wavevector.", "The remaining notes are on the crystal's structure and ground state.", "The crystal's relaxation began in space group P-3 with 11 atoms in the primitive cell, and didn't keep that symmetry."], "on_the_method": {"known_error": "We have no test on magnets or on bands as narrow as its electrons' and holes', whose masses depend strongly on the functional, and whose real carriers often hop as small polarons."}}, "run_times": {"this_property": ["r²SCAN+rVV10 single point with band energies, 5 runs (22 atoms, 96 k-points, spin-polarised): from 22 s (bands at 40 k-points) to 74 s (bands at 320 k-points) on 16 vCPUs, summing to 4.2 min.", "BoltzTraP2, band interpolation and Boltzmann transport (22 atoms, 8 bands, 380 irreducible k-points): 9 s on 4 vCPUs (AMD EPYC).", "Together these used 67 vCPU-minutes."]}}